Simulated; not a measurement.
{"formula": "Au3Bi", "space_group": "Pmmn", "property": "relaxed structure and formation energy", "method": {"name": "r²SCAN", "program": "dft", "known_error": "On compounds other than oxides and halides in our tests, it missed measured formation enthalpies by 0.06 eV per atom and volumes by 1.6% on average. Its competing phases and elements may have used any of our builds. Put on one zero, their energies agreed within 0.13 meV per atom in nine of ten, but about one magnetic run in fifty ended in another state."}, "notes": ["A learned potential took the relaxation's first steps, and DFT finished it. No distortion of lower symmetry was looked for, except any that an order of spins or orbitals brings, so the crystal may be unstable against one.", "The values with spin–orbit coupling rest on a further run, with no atom moved. All the others leave it out. In our tests on four compounds of Pb, formation energies lay 0.12 eV per atom below measured enthalpies on average without the coupling, and 0.03 below with it.", "The hull is built from a list of measured and predicted phases of these elements, in the same method. Most of those were relaxed by a learned potential and then loosely by DFT, which in a few left the potential's cell as it was.", "In our tests the cohesive energies of 22 transition metals missed by 0.4 eV per atom on average, and a compound carries its elements' errors in proportion.", "Without spin–orbit coupling, which lowers free atoms of Tl, Pb, Bi and Po, the cohesive energy is too high.", "The states at the Fermi level are averaged over about 0.1 eV.", "A label such as Au1 counts that element's sites, in the structure's order.", "The formation energy is relative to fcc Au and rhombohedral Bi."], "structure": {"origin_choice": 2, "cell": {"a": 4.534, "b": 5.971, "c": 6.212}, "sites": [["Au", "2a", 0.25, 0.25, 0.24], ["Au", "4e", 0.25, 0.0056, 0.6463], ["Bi", "2b", 0.25, 0.75, 0.1146]], "relaxed_in": "r²SCAN", "before_relaxation": {"source": "a calculated one, made by putting other elements into a structure from the Materials Project or the Crystallography Open Database and relaxing it with the learned potential PET-OMat", "space_group": "Pmmn", "origin_choice": 2, "cell": {"a": 4.612, "b": 5.93, "c": 6.265}, "sites": [["Au", "2a", 0.25, 0.25, 0.2386], ["Au", "4e", 0.25, 0.004, 0.6456], ["Bi", "2b", 0.25, 0.75, 0.1086]]}}, "values": {"formation_energy_eV_per_atom": 0.042, "energy_above_hull_meV_per_atom": 48, "cohesive_energy_eV_per_atom": 3.1, "band_gap_eV": 0.0, "states_at_fermi_level_per_eV_per_atom": 0.38, "unenhanced_sommerfeld_coefficient_mJ_per_K2_per_mol_of_atoms": 0.9, "density_g_per_cm3": 15.8, "volume_Å3_per_atom": 21.02, "magnetic_order": "none", "formation_energy_with_spin_orbit_eV_per_atom": 0.093, "band_gap_with_spin_orbit_eV": 0.0, "states_at_fermi_level_with_spin_orbit_per_eV_per_atom": 0.4, "dimensions_of_bonding": 3, "is_polar": false, "nearest_neighbours_Å": {"Au–Au": 2.82, "Au–Bi": 3.08}, "neighbours": {"Au1": "6 Au (4 at 2.82 and 2 at 2.92 Å) and 4 Bi (2 at 3.09 and 2 at 3.16 Å)", "Au2": "7 Au at 2.82 to 3.05 Å and 4 Bi (2 at 3.08, 1 at 3.29 and 1 at 3.64 Å)", "Bi": "12 Au at 3.08 to 3.64 Å"}, "lowest_mixture_of_other_formulas": [{"formula": "AuBi", "space_group": "P6_3/mmc", "share_of_atoms": 0.5, "formation_energy_eV_per_atom": -0.012, "structure_is_from": "Alexandria"}, {"formula": "Au", "share_of_atoms": 0.5}], "energy_above_that_mixture_meV_per_atom": 48}, "notes_on_the_results": {"notes": ["Another structure of this formula, one from Alexandria in space group C2/m, lies 12 meV per atom above the crystal.", "No lower state came from starting with parallel spins."]}, "run_times": {"relaxation_and_ground_state": ["The learned potential PET-MAD, first guess at the structure, which DFT may not use (8 atoms): 17 s on 4 vCPUs (AMD EPYC).", "r²SCAN single point, 5 runs (8 atoms): from 11 s (48 k-points, spin-polarised) to 24 s (588 k-points) on 4 vCPUs, summing to 82 s.", "r²SCAN relaxation (8 atoms, 240 k-points, 8 steps): 12 s on 16 vCPUs (AMD EPYC).", "r²SCAN single point with band energies (8 atoms, 280 k-points, bands at 246 k-points): 13 s on 16 vCPUs (Intel Xeon).", "r²SCAN single point with density of states (8 atoms, 128 k-points, 1,024-point k-mesh for the density of states): 11 s on 16 vCPUs (AMD EPYC).", "r²SCAN+SOC single point with density of states (8 atoms, 128 k-points, 1,024-point k-mesh for the density of states): 25 s on 16 vCPUs (AMD EPYC).", "Together these used 23 vCPU-minutes."]}}